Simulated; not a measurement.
{"formula": "Ca6AuBi5", "space_group": "Cmmm", "property": "relaxed structure and formation energy", "method": {"name": "r²SCAN+rVV10", "program": "dft"}, "notes": ["DFT took every step of the relaxation. No distortion of lower symmetry was looked for, except any that an order of spins or orbitals brings, so the crystal may be unstable against one.", "The hull is built from a list of measured and predicted phases of these elements, in the same method. Most of those were relaxed by a learned potential and then loosely by DFT, which in a few left the potential's cell as it was.", "In our tests the cohesive energies of 22 transition metals missed by 0.4 eV per atom on average, and a compound carries its elements' errors in proportion.", "Without spin–orbit coupling, which lowers free atoms of Tl, Pb, Bi and Po, the cohesive energy is too high.", "The states at the Fermi level are averaged over about 0.1 eV.", "A label such as Ca1 counts that element's sites, in the structure's order.", "The formation energy is relative to fcc Ca, fcc Au and rhombohedral Bi.", "Our list of phases has no other structure of this formula, so none was compared."], "caution": "Some of these results are doubtful; see the notes after them.", "values": {"formation_energy_eV_per_atom": -0.849, "energy_above_hull_meV_per_atom": 116, "cohesive_energy_eV_per_atom": 3.34, "band_gap_eV": 0.0, "states_at_fermi_level_per_eV_per_atom": 0.42, "unenhanced_sommerfeld_coefficient_mJ_per_K2_per_mol_of_atoms": 0.98, "density_g_per_cm3": 7.02, "volume_Å3_per_atom": 29.23, "magnetic_order": "none", "formation_energy_with_spin_orbit_eV_per_atom": -0.852, "band_gap_with_spin_orbit_eV": 0.0, "states_at_fermi_level_with_spin_orbit_per_eV_per_atom": 0.43, "dimensions_of_bonding": 3, "is_polar": false, "nearest_neighbours_Å": {"Ca–Au": 3.24, "Ca–Bi": 3.27}, "neighbours": {"Ca1": "6 Bi (2 at 3.27, 2 at 3.39 and 2 at 3.43 Å), 2 Au at 3.34 Å and 6 Ca (1 at 3.64, 1 at 3.84 and 4 at 3.88 Å)", "Ca2": "1 Au at 3.24 Å, 7 Bi at 3.32 to 3.48 Å and 4 Ca (1 at 3.61, 1 at 3.87 and 2 at 3.88 Å)", "Au": "8 Ca (4 at 3.24 and 4 at 3.34 Å)", "Bi1": "8 Ca (4 at 3.32 and 4 at 3.39 Å)", "Bi2": "8 Ca (2 at 3.27, 4 at 3.33 and 2 at 3.48 Å)", "Bi3": "8 Ca (4 at 3.40, 2 at 3.43 and 2 at 3.45 Å)"}, "shortest_distances_of_other_pairs_Å": {"Au–Bi": 3.74, "Bi–Bi": 3.74}, "lowest_mixture_of_other_formulas": [{"formula": "Ca5Bi4", "space_group": "Cmce", "share_of_atoms": 0.75, "formation_energy_eV_per_atom": -1.022, "structure_is_from": "our own calculations"}, {"formula": "CaAuBi", "space_group": "F-43m", "share_of_atoms": 0.25, "formation_energy_eV_per_atom": -0.794, "structure_is_from": "the Materials Project"}], "energy_above_that_mixture_meV_per_atom": 116}, "structure": {"cell": {"a": 5.589, "b": 16.778, "c": 7.481}, "sites": [["Ca", "4k", 0, 0, 0.2436], ["Ca", "8n", 0, 0.3393, 0.2411], ["Au", "2b", 0.5, 0, 0], ["Bi", "2c", 0.5, 0, 0.5], ["Bi", "4i", 0, 0.1622, 0], ["Bi", "4j", 0, 0.1692, 0.5]], "relaxed_in": "r²SCAN+rVV10", "before_relaxation": {"source": "a calculated one from the Alexandria database", "space_group": "Cmmm", "cell": {"a": 5.49, "b": 16.582, "c": 7.991}, "sites": [["Ca", "4k", 0, 0, 0.2393], ["Ca", "8n", 0, 0.3371, 0.2376], ["Au", "2b", 0.5, 0, 0], ["Bi", "2c", 0.5, 0, 0.5], ["Bi", "4i", 0, 0.1614, 0], ["Bi", "4j", 0, 0.1693, 0.5]]}}, "notes_on_the_results": {"notes": ["The values with spin–orbit coupling rest on a further run, with no atom moved. All the others leave it out. The coupling's change in the states at the Fermi level is only rough, above all near a band's edge, since its tetrahedra aren't corrected for the bands' curvature.", "Started from a learned potential's guess instead, DFT relaxes the crystal into another form, which isn't clearly lower.", "No lower state came from starting with parallel or opposed spins."], "on_the_method": {"known_error": "On compounds with a large volume per atom in our tests, it missed measured formation enthalpies by 0.06 eV per atom and volumes by 1.7% on average. Its competing phases and elements may have used any of our builds. Put on one zero, their energies agreed within 0.13 meV per atom in nine of ten, but about one magnetic run in fifty ended in another state."}}, "run_times": {"relaxation_and_ground_state": ["The learned potential PET-MAD, first guess at the structure, which DFT may not use (12 atoms): 16 s on 4 vCPUs (AMD EPYC).", "r²SCAN+rVV10 single point, 4 runs (12 atoms): from 34 s to 41 s (both of those: 24 k-points, spin-polarised) on 4 vCPUs (Intel Xeon), summing to 2.4 min.", "r²SCAN+rVV10 single point, 11 runs: from 5 s (12 atoms, 160 k-points, light settings) to 62 s (24 atoms, 80 k-points, spin-polarised, light settings) on 16 vCPUs, summing to 4.1 min.", "r²SCAN+rVV10 relaxation, 3 runs (12 atoms): from 23 s (144 k-points, 14 steps) to 48 s (120 k-points, 8 steps) on 16 vCPUs, summing to 96 s.", "r²SCAN+rVV10 single point with band energies (12 atoms, 144 k-points, bands at 116 k-points): 47 s on 16 vCPUs (Intel Xeon).", "r²SCAN+rVV10 single point with density of states (12 atoms, 48 k-points, 384-point k-mesh for the density of states): 26 s on 16 vCPUs (Intel Xeon).", "r²SCAN+rVV10+SOC single point with density of states (12 atoms, 48 k-points, 384-point k-mesh for the density of states): 90 s on 16 vCPUs (Intel Xeon).", "Together these used 2.4 vCPU-hours."]}}